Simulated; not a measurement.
{"formula": "Ba3Lu4O9", "space_group": "R32", "property": "band gap under pressure", "method": {"name": "r²SCAN, from cells of slightly less and more volume with the shape and atoms relaxed, at 0 K", "program": "dft", "known_error": "In our tests of r²SCAN on nine mostly stiff crystals without moments, the gap's dE/d ln V was on average 1.0 eV from the measured one and its dE/dP 7 meV per GPa, though a soft crystal's error per GPa can be many times that."}, "notes": ["The remaining notes are on the crystal's structure and ground state.", "The gap in r²SCAN is typically 20 to 30% too narrow, by our tests."], "values": {"gap_slope_with_pressure_meV_per_GPa": 10.5, "gap_slope_with_log_volume_eV": -1.24, "least_direct_gap_slope_with_log_volume_eV": -1.24, "hydrostatic_bulk_modulus_GPa": 118}, "structure": {"cell": {"a": 6, "c": 24.89}, "sites": [["Ba", "3a", 0, 0, 0], ["Ba", "6c", 0, 0, 0.4183], ["Lu", "6c", 0, 0, 0.157], ["Lu", "6c", 0, 0, 0.2819], ["O", "9d", 0.5498, 0, 0], ["O", "18f", 0.0122, 0.4611, 0.4436]], "relaxed_in": "r²SCAN", "starting_structure": "a calculated one from the Open Quantum Materials Database"}, "ground_state": {"method": "r²SCAN", "program": "dft", "energy_above_hull_meV_per_atom": 8, "band_gap_eV": 3.6, "magnetic_order": "none"}, "notes_on_the_results": {"notes": ["With 2% less and more volume (steps of 0.02 in ln V), and the shape and atoms relaxed, the pressure changes by +2.46 and −2.25 GPa, which is a bulk modulus of 118 GPa. Each 1% of volume changes a by 0.33% and c by 0.33%.", "The r²SCAN gap changes by +23 meV when squeezed and by −27 meV when stretched, so dE/d ln V is −1.24 eV and dE/dP is 10.5 meV per GPa.", "The gap stays direct, so the least direct gap has nearly the same slope.", "The remaining notes are on the crystal's structure and ground state.", "The crystal lies 8 meV per atom above another structure of this formula, one from the Materials Project in space group R3."]}, "run_times": {"this_property": ["r²SCAN relaxation in a fixed cell, 5 runs (16 atoms, 196 k-points): from 43 s (5 steps) to 78 s (6 steps) on 16 vCPUs, summing to 5.2 min.", "r²SCAN single point with band energies, 3 runs (16 atoms, 49 k-points, bands at 26 k-points): 23 s each on 4 vCPUs (AMD EPYC), summing to 69 s.", "Together these used 89 vCPU-minutes."]}}